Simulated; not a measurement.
{"formula": "BaSr3Ti4O12", "space_group": "I4mm", "property": "electric field gradients and quadrupole couplings", "method": {"name": "r²SCAN", "program": "dft", "known_error": "In our tests on 74 crystals, 83 quadrupole couplings of various elements lay typically 10% from the measured ones, and within 25% four times in five, though small ones can be far off."}, "notes": ["The gradients are for atoms at rest. Vzz is the tensor's principal value of largest size. A coupling is the size of eQVzz/h, for the isotope's tabulated quadrupole moment Q (Stone, IAEA, INDC(NDS)-0833, 2021). A site's number counts its element's sites in the structure's order.", "The remaining notes are on the crystal's structure and ground state.", "The gap in r²SCAN is typically 20 to 30% too narrow, by our tests."], "structure": {"cell": {"a": 7.844, "c": 7.927}, "sites": [["Ba", "2a", 0, 0, 0.0004], ["Sr", "2a", 0, 0, 0.4955], ["Sr", "4b", 0, 0.5, 0.4962], ["Ti", "8c", 0.2497, 0.2497, 0.744], ["O", "8c", 0.2472, 0.2472, 0.5089], ["O", "8d", 0.2512, 0, 0.2589], ["O", "8d", 0.2527, 0, 0.7565]], "relaxed_in": "r²SCAN", "starting_structure": "an ordered model of a disordered alloy, made by putting other elements into a structure from the Materials Project or the Crystallography Open Database and relaxing it with the learned potential PET-OMat"}, "values": {"sites": {"Ba": {"Vzz_1e21_V_per_m2": -0.68, "asymmetry": 0.0, "isotope": "137Ba", "quadrupole_coupling_size_MHz": 3.85, "highest_NQR_line_MHz": 1.93}, "Sr1": {"Vzz_1e21_V_per_m2": 1.17, "asymmetry": 0.0, "isotope": "87Sr", "quadrupole_coupling_size_MHz": 8.59, "highest_NQR_line_MHz": 1.43}, "Sr2": {"Vzz_1e21_V_per_m2": 0.84, "asymmetry": 0.17, "isotope": "87Sr", "quadrupole_coupling_size_MHz": 6.21, "highest_NQR_line_MHz": 1.03}, "Ti": {"Vzz_1e21_V_per_m2": 0.79, "asymmetry": 0.45, "Vzz_axis": "at 23° to its shortest bond (to O)", "isotope": "49Ti", "quadrupole_coupling_size_MHz": 4.72, "highest_NQR_line_MHz": 0.99}, "O1": {"Vzz_1e21_V_per_m2": 1.56, "asymmetry": 0.27, "isotope": "17O", "quadrupole_coupling_size_MHz": 0.965, "highest_NQR_line_MHz": 0.286}, "O2": {"Vzz_1e21_V_per_m2": 2.1, "asymmetry": 0.23, "isotope": "17O", "quadrupole_coupling_size_MHz": 1.3, "highest_NQR_line_MHz": 0.386}, "O3": {"Vzz_1e21_V_per_m2": 2.04, "asymmetry": 0.19, "isotope": "17O", "quadrupole_coupling_size_MHz": 1.26, "highest_NQR_line_MHz": 0.376}}}, "ground_state": {"method": "r²SCAN", "program": "dft", "energy_above_hull_meV_per_atom": 5, "magnetic_order": "none"}, "run_times": {"this_property": ["r²SCAN single point with electric field gradients (20 atoms, 192 k-points): 18 s on 4 vCPUs (AMD EPYC)."]}}